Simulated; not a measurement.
{"title": "Diffusion of Sc through Mo, by vacancies", "series": ["Guests in Mo, on the host's site", "Sc in elemental metals, on the host's site"], "method": "Plane-wave PAW DFT in our DFT code, in a neutral periodic cell of the ideal crystal, of fixed size, at 0 K, with no zero-point energy or spin–orbit coupling. The learned potential PET-OMat-S 1.0 proposed starting structures, and gives none of the values. r²SCAN relaxed them with quicker settings: a 2×2×2 k-mesh, a smearing of 0.2 eV, coarser grids, larger cores for a host's late metals, and plane waves that fade out around 390 eV. r²SCAN's energies are single points at those structures, on a 5×5×5 mesh (interpolated from a coarser one) with that cutoff at 450 eV and a search for lower electronic and magnetic states, and are extrapolated from a smearing of 0.1 eV to none. PBEsol, RPBE and optB86b-vdW gave single points on the coarse mesh, with spin only where r²SCAN has moments and with those structures stretched to each one's own lattice, and take r²SCAN's correction for the mesh.", "search": "The potential found 4 forms and tried 17 paths between them. r²SCAN then made 4 relaxations, screened the saddles that could matter by single points, and made 2 climbing-image elastic bands, from bent starts. No saddle's vibrations were calculated. The search allows one vacancy, within 5.0 Å of the guest, and at most one host atom on a wrong site, so it leaves out clusters of vacancies. This is diffusion through the perfect lattice, while in a real film grain boundaries are often much faster.", "definitions": "The migration barrier is the highest saddle of the lowest path found on which the guest can travel without end, over the defect's lowest form. The pair has to travel as a whole, so the vacancy must also get round the guest, or leave it and come back. A binding energy is positive where the two attract. The activation energies are the highest saddle over the lone guest on its site, with and without the cost of making the vacancy, and hold at low temperature while few guests are paired. But where a vacancy costs less than the binding energy, most guests on these sites are paired in equilibrium, so the one with equilibrium vacancies counts from the pair, and equals the migration barrier. Clusters aren't allowed for. A guest that prefers another sort of site has to pay that difference too. A removed host atom joins the host. A relaxation volume is by how much the defect would swell a free crystal, and directions are on the conventional cell's three axes.", "known_errors": "Against measurements, the main method's activation energies were 7% off on average (0.23 eV, and at worst 32% too low, for Pt in Pt) for self-diffusion in 9 metals, and 6% off on average (0.22 eV, and at worst 17% too high, for Al in Zr) for 14 solutes in Ni, W, Ti and Zr. Differences between guests in one host were off by 0.28 eV, which is 74% of their mean size, and 10 of the 11 over 0.3 eV had the right sign. That misses our mark for the differences. The barrier wasn't checked apart from the other terms. In tests, a final mesh 1.6 times as dense moved 9 barriers by 0.01 eV on average (0.4% of their size, and 0.03 eV at most), and 21 vacancies' formation energies by 0.03 eV on average (1.4% of their size, and 0.13 eV at most). Cells of twice the size moved 14 barriers by 0.09 eV on average (3.0% of their size, and 0.39 eV at most), and 12 vacancies' formation energies by 0.07 eV on average (2.3% of their size, and 0.29 eV at most). VASP in our DFT code's place moved 7 barriers by 0.01 eV on average (0.3% of their size, and 0.02 eV at most), and 4 vacancies' formation energies by 0.01 eV on average (0.3% of their size, and 0.02 eV at most). The search can miss a lower path or form. Of 53 routes that a test searched again, twice as hard and with other potentials, 4 ended with a saddle or a resting form over 0.1 eV lower, and 2 with one that much higher, by up to 23% of the barrier. Binding energies are less sure in proportion. The denser mesh moved 7 of them by 0.03 eV on average (9% of their size, and 0.06 eV at most), and the larger cells moved 10 by 0.04 eV (10%, and 0.14 eV at most).", "host": {"name": "Mo", "structure": "body-centred cubic", "space_group": "Im-3m (229)", "r²SCAN lattice constants, Å": [3.151, 3.151, 3.151], "r²SCAN bulk modulus, GPa": 273, "supercell": "108 sites, at least 13.37 Å from their images"}, "values": {"migration barrier, eV": {"r²SCAN": 1.41, "PBEsol": 1.3, "RPBE": 1.26, "optB86b-vdW": 1.25}, "vacancy's formation energy, eV": {"r²SCAN": 3.11, "PBEsol": 2.98, "RPBE": 2.79, "optB86b-vdW": 2.9}, "activation energy with equilibrium vacancies, eV": {"r²SCAN": 4.42, "PBEsol": 4.22, "RPBE": 3.95, "optB86b-vdW": 4.08}, "binding energy of the lowest pair, eV": {"r²SCAN": 0.1, "PBEsol": 0.06, "RPBE": 0.11, "optB86b-vdW": 0.06}, "activation energy at a fixed concentration of vacancies, eV": {"r²SCAN": 1.31, "PBEsol": 1.24, "RPBE": 1.16, "optB86b-vdW": 1.19}, "r²SCAN binding energy of a pair 4.46 Å apart, partly with the quicker settings, eV": -0.05, "the path's highest hop that moves the guest": {"in which": "the guest moves 2.29 Å", "its top over the lowest pair, eV": {"r²SCAN": 0.73, "PBEsol": 0.7, "RPBE": 0.65, "optB86b-vdW": 0.69}}, "directions": "That barrier is for travel in all three dimensions.", "agreement": "r²SCAN, PBEsol, RPBE and optB86b-vdW put the migration barrier from 1.25 to 1.41 eV, a spread of 11% of r²SCAN's value."}, "rates": {"about": "Each is log₁₀ of a rate in s⁻¹, as ν exp(−E/kT) with that functional's energy. ν is 3.2 THz, the frequency in a sine-shaped well of the limiting hop's r²SCAN height, length and mass. That leaves out the entropy and the number of equivalent hops, which can add two or more decades, and an error of 0.1 eV is 0.75 decades at 400 °C.", "one pair's passages over the highest saddle": {"100 °C": {"r²SCAN": -6.5, "PBEsol": -5.1, "RPBE": -4.6, "optB86b-vdW": -4.4}, "400 °C": {"r²SCAN": 1.9, "PBEsol": 2.8, "RPBE": 3.0, "optB86b-vdW": 3.2}, "800 °C": {"r²SCAN": 5.9, "PBEsol": 6.4, "RPBE": 6.6, "optB86b-vdW": 6.6}}, "one guest atom's, with equilibrium vacancies": {"100 °C": {"r²SCAN": -47.1, "PBEsol": -44.5, "RPBE": -40.8, "optB86b-vdW": -42.6}, "400 °C": {"r²SCAN": -20.6, "PBEsol": -19.1, "RPBE": -17.0, "optB86b-vdW": -18.1}, "800 °C": {"r²SCAN": -8.2, "PBEsol": -7.3, "RPBE": -6.0, "optB86b-vdW": -6.7}}}, "the lowest form, in r²SCAN": {"form": "The guest is on a site of Mo, 0.22 Å from its centre. Empty site: Mo (2.5 Å from the guest).", "guest's nearest atoms' distances, Å": {"Mo": [2.75, 2.75, 2.75, 2.83, 2.83, 2.84, 2.96, 3.06, 3.06, 3.06, 3.26, 3.26, 3.26]}, "guest's Bader charge, e": 1.4, "guest's Bader volume, Å³": 10.4, "guest's moment, μB": 0.0, "relaxation volume, Å³": -2.5, "atoms around the guest (x y z from it, Å)": "Mo -1.75 -1.50 1.50; Mo 1.50 -1.50 -1.75; Mo 1.50 1.75 1.50; Mo -1.71 -1.47 -1.71; Mo 1.47 1.71 -1.71; Mo -1.71 1.71 1.48; Mo -1.71 1.71 -1.71; Mo 3.05 0.13 -0.14; Mo -0.14 -3.05 -0.14; Mo -0.14 0.14 3.05; Mo -0.13 0.13 -3.25; Mo -3.25 0.13 -0.12; Mo -0.13 3.25 -0.12"}, "the highest saddle, in r²SCAN": {"on a hop in which": "an atom of Mo moves 2.65 Å", "that atom's nearest atoms' distances, Å": {"Mo": [2.64, 2.66, 2.67, 2.71, 2.71, 2.72, 3.18, 3.19], "Sc": [3.14]}, "guest's nearest atoms' distances, Å": {"Mo": [2.75, 2.76, 2.76, 2.8, 2.8, 2.81, 2.85, 3.11, 3.14, 3.15, 3.15, 3.19, 3.19, 3.2]}, "guest's Bader charge, e": 1.38, "guest's Bader volume, Å³": 10.0, "guest's moment, μB": 0.0, "relaxation volume, Å³": -2.5, "atoms around the guest (x y z from it, Å)": "Mo 1.66 -1.55 -1.55; Mo -1.57 -1.56 1.65; Mo -1.57 1.65 -1.56; Mo 1.65 -1.54 1.66; Mo 1.65 1.66 -1.54; Mo -1.55 1.65 1.65; Mo 1.64 1.65 1.65; Mo -3.10 0.04 0.04; Mo -0.94 -2.12 -2.12; Mo 0.08 0.11 -3.14; Mo 0.08 -3.14 0.12; Mo 3.19 0.05 0.05; Mo 0.04 0.06 3.19; Mo 0.04 3.20 0.06"}, "path": {"about": "Energies here are r²SCAN's with the quicker settings, over form A, which is the lowest with the final ones. These hops can be repeated without end, and each round advances the guest by 0.91 Å along [1 1 -1] on average.", "forms": {"A": {"energy, eV": 0.0, "form": "The guest is on a site of Mo, 0.22 Å from its centre. Empty site: Mo (2.5 Å from the guest)."}, "B": {"energy, eV": 0.16, "form": "The guest is on a site of Mo, 0.02 Å from its centre. Empty site: Mo (4.4 Å from the guest)."}}, "hops": [{"from": "A", "to": "B", "in which": "an atom of Mo moves 2.65 Å", "top, eV": 1.41}, {"from": "B", "to": "A", "in which": "an atom of Mo moves 2.65 Å", "top, eV": 1.41}, {"from": "A", "to": "A", "in which": "the guest moves 2.29 Å", "top, eV": 0.7}]}, "run_times": ["r²SCAN relaxation of the perfect supercell, in our DFT code (108 atoms): 127 s on 16 vCPUs (AMD EPYC).", "r²SCAN single points at the full cutoff, on the fine mesh with a search for lower electronic states, and on the coarse mesh, in our DFT code, 2 runs (107 to 108 atoms): 882 to 1,016 s each on 16 vCPUs (AMD EPYC).", "single points in PBEsol, RPBE, optB86b-vdW, in our DFT code, 2 runs (107 to 108 atoms): 163 to 174 s each on 8 vCPUs (AMD EPYC).", "relaxations of a reference crystal or molecule in each functional, in our DFT code, 4 runs (1 to 2 atoms): 5 to 20 s each on 8 vCPUs (AMD EPYC).", "a search for forms and paths with the learned potential PET-OMat-S 1.0, which only proposes structures (107 atoms): 192 s on 8 vCPUs (Intel Xeon).", "a stretch of the search for the lowest path, which is many r²SCAN relaxations and elastic bands, in our DFT code (107 atoms): 49 s on one H100.", "r²SCAN single points at the full cutoff, on the fine mesh with a search for lower electronic states, and on the coarse mesh, in our DFT code, 4 runs (107 to 108 atoms): 41 to 51 s each on one H100.", "single points in PBEsol, RPBE, optB86b-vdW, in our DFT code, 2 runs (107 to 108 atoms): 13 to 28 s each on one H100.", "a search for single sites' forms with the learned potential PET-OMat-S 1.0, which only proposes structures, 2 runs (107 to 108 atoms): 52 to 127 s each on 4 vCPUs (AMD EPYC, Intel Xeon).", "r²SCAN relaxations of one site, in our DFT code, 2 runs (107 to 108 atoms): 114 to 197 s each on 8 vCPUs (AMD EPYC)."]}